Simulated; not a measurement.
{"formula": "Na4PuO4", "space_group": "C2/m", "property": "effective masses", "method": {"name": "r²SCAN without spin–orbit coupling or phonons, as the bare bands' conductivity masses, averaged over each edge's carriers at 300 K", "program": "The DFT code and BoltzTraP2 26.3.1"}, "notes": ["A carrier's mass is the harmonic mean over directions.", "The distance to the next band is the least at one k-point, among the states within 0.1 eV of the edge.", "The masses are averaged over magnetic domains.", "The moments are held in their order, which a real crystal may have lost at 300 K. Another order, even of nearly the same energy, can halve or double a heavy mass.", "Values are capped at 50 mₑ. A heavier mass is only rough, and the interpolation's noise can make it far too light.", "In reality an actinide's 5f bands are much changed by spin–orbit coupling and by correlation, which are left out, so the figures for any edge that is made of them are only a rough guide.", "The remaining notes are on the crystal's structure and ground state.", "A partly filled 5f shell has several states in r²SCAN, and a calculation can end in one that is up to 0.1 eV per atom above the lowest, with another gap and another ranking of the magnetic orders.", "r²SCAN puts the filled 5f levels of plutonium too high and the empty ones too low, so the real gap may be much wider than r²SCAN's, as it was by 1.5 to 2 eV in our tests of three dioxides.", "With spin–orbit coupling a gap in r²SCAN is usually too narrow, so it needn't be nearer the real one than the gap without.", "r²SCAN can choose the wrong magnetic order, or give one to a crystal that really has none."], "caution": "Some of these results are doubtful; see the notes after them.", "values": {"electron_mass_mₑ": 0.96, "electron_masses_by_direction_mₑ": {"at 19° from c": 0.85, "along b": 0.93, "at 19° from the normal to the bc plane": 1.1}, "electron_density_of_states_mass_mₑ": 0.9, "effective_density_of_conduction_states_at_300_K_per_cm3": 2.1e+19, "distance_to_the_next_conduction_band_of_its_spin_eV": 0.57, "hole_mass_mₑ": 20, "hole_masses_by_direction_mₑ": {"at 17° from the normal to the ab plane": 7.4, "along b": "over 50", "at 17° from a": "over 50"}, "hole_density_of_states_mass_mₑ": 19, "effective_density_of_valence_states_at_300_K_per_cm3": 2.1e+21, "distance_to_the_next_valence_band_of_its_spin_eV": 0.08}, "structure": {"cell": {"a": 11.351, "b": 3.481, "c": 8.136, "beta": 121.95}, "sites": [["Na", "4i", 0.2045, 0, 0.82], ["Na", "4i", 0.3662, 0, 0.6013], ["Pu", "2a", 0, 0, 0], ["O", "4i", 0.198, 0, 0.2759], ["O", "4i", 0.4248, 0, 0.1081]], "relaxed_in": "r²SCAN", "starting_structure": "a calculated one from the Alexandria database"}, "ground_state": {"method": "r²SCAN", "program": "dft", "energy_above_hull_meV_per_atom": 7, "magnetic_order": "antiferromagnetic"}, "notes_on_the_results": {"notes": ["Holes: 7.42 mₑ at 17° from the normal to the ab plane, 96 along b and 120 at 17° from a, with a harmonic mean of 19.5. Their density-of-states mass, with all bands and valleys, is 19.4 mₑ. At the edge's own wavevector, the next band of its spin lies 0.28 eV lower. Among the states within 0.1 eV of the edge, that vertical distance falls to about 0.08 eV.", "The gap of these bands, 0.96 eV, is well under HSE06's, 2.64, so their edges may be other states than the real ones, or have other shapes.", "The magnetic cell is twice as large as the crystal's primitive cell. That folds the bands, so the next band can be the same one, brought from another wavevector.", "The remaining notes are on the crystal's structure and ground state.", "The ground state's moments on plutonium are the spins alone, without the orbital moments that spin–orbit coupling brings. The real moments on plutonium, and their order, may be quite different, or they may vanish."], "on_the_method": {"known_error": "We have no test on magnets or on bands as narrow as its holes', whose masses depend strongly on the functional, and whose real carriers often hop as small polarons."}}, "run_times": {"this_property": ["r²SCAN single point with band energies, 6 runs (18 atoms, 144 k-points, spin-polarised): from 47 s (bands at 1 k-point) to 2.5 min (bands at 320 k-points) on 16 vCPUs (Intel Xeon), summing to 9.4 min.", "BoltzTraP2, band interpolation and Boltzmann transport (18 atoms, 10 bands, 580 irreducible k-points): 9 s on 4 vCPUs (Intel Xeon).", "Together these used 2.5 vCPU-hours."]}}